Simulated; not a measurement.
{"formula": "Pr3MoO7", "space_group": "P2_12_12_1", "property": "relaxed structure and formation energy", "method": {"name": "r²SCAN+U (U = 2.7 eV on Mo)", "program": "our DFT code", "known_error": "On oxides and halides with a U in our tests, it missed measured formation enthalpies by 0.03 eV per atom and volumes by 1% on average. Its competing phases and elements may have used any of our builds. Put on one zero, their energies agreed within 0.13 meV per atom in nine of ten, but about one magnetic run in fifty ended in another state."}, "notes": ["The hull is built from a list of measured and predicted phases of these elements, in the same method. Most of those were relaxed by a learned potential and then loosely by DFT, which in a few left the potential's cell as it was.", "The energies of the metals with a U, and of O₂, F₂ and Cl₂, each have a shift that is fitted to measured formation enthalpies.", "A label such as Pr1 counts that element's sites, in the structure's order.", "The formation energy is relative to double hcp Pr, Mo's fitted energy and O₂'s fitted energy.", "Our list of phases has no other structure of this formula, so none was compared.", "Pr is calculated as trivalent, with its 4f electrons held in the core, so their moment and levels are left out. Its PAW file is pslibrary's, regenerated with an added f projector that was set by agreement with VASP.", "Holding 4f in the core leaves false steps in formation energy from one lanthanide to the next. In our tests against measurement, and relative to La₂O₃, the sesquioxides in plain r²SCAN are bound too weakly by 0.4 eV for each Pr, 0.25 for Nd and 0.1 for Sm, and too strongly by up to 0.1 for Tb to Er and 0.2 for Tm. Gd's and Lu's, with 4f in the valence, are 0.15 and 0.2 too weak on that scale. The steps are smaller in alloys. The energy above the hull mostly cancels these steps. A frozen 4f shell overstates the lanthanides' contraction. In our r²SCAN tests against measured cells, insulators' volumes were typically 2% too large with Pr or Nd and 1 to 2% too small with Dy to Tm, against 0.5% too large with Y, La or Lu. Pr's filled 4f level can really lie above the anions' bands, and narrow the gap greatly. Pr₂O₃'s measured optical gap is 3.9 eV (quoted by Boust et al., arXiv:2110.00400), while in our test HSE06 gave 5.3 with Pr's 4f shell frozen.", "The gap in r²SCAN+U may be too narrow, but a U on Mo or W can also open a gap in a crystal that is really a metal.", "r²SCAN+U can choose the wrong magnetic order, or give one to a crystal that really has none.", "A U can give moments to a compound with one d electron that really has none, as it does the metal SrVO₃, and VO₂, whose ions really pair."], "caution": "Some of these results are doubtful; see the notes after them.", "structure": {"cell": {"a": 7.682, "b": 7.649, "c": 10.978}, "sites": [["Pr", "4a", 0.0403, 0.0126, 0.2454], ["Pr", "4a", 0.1926, 0.2541, 0.5209], ["Pr", "4a", 0.2061, 0.2454, 0.9657], ["Mo", "4a", 0.0042, 0.5004, 0.7496], ["O", "4a", 0.0068, 0.7648, 0.3826], ["O", "4a", 0.038, 0.7488, 0.118], ["O", "4a", 0.082, 0.2556, 0.7438], ["O", "4a", 0.1252, 0.5544, 0.6088], ["O", "4a", 0.1759, 0.9642, 0.6284], ["O", "4a", 0.1877, 0.5344, 0.8721], ["O", "4a", 0.2086, 0.9604, 0.8719]], "relaxed_in": "r²SCAN+U (U = 2.7 eV on Mo)", "before_relaxation": {"source": "a measured one from the Crystallography Open Database", "space_group": "P2_12_12_1", "cell": {"a": 7.509, "b": 7.641, "c": 10.895}, "sites": [["Pr", "4a", 0.0193, 0.0064, 0.2463], ["Pr", "4a", 0.192, 0.2521, 0.5181], ["Pr", "4a", 0.2026, 0.2458, 0.9661], ["Mo", "4a", 0.0023, 0.4991, 0.7495], ["O", "4a", 0.0096, 0.7577, 0.3816], ["O", "4a", 0.041, 0.7487, 0.1179], ["O", "4a", 0.0707, 0.2527, 0.7398], ["O", "4a", 0.1372, 0.5505, 0.6117], ["O", "4a", 0.1725, 0.9616, 0.6246], ["O", "4a", 0.2042, 0.5298, 0.8685], ["O", "4a", 0.2112, 0.9639, 0.8708]]}}, "values": {"formation_energy_eV_per_atom": -3.225, "energy_above_hull_meV_per_atom": 0, "band_gap_eV": 1.68, "gap_is_direct": false, "least_direct_gap_eV": 1.82, "density_g_per_cm3": 6.49, "volume_Å3_per_atom": 14.66, "magnetic_order_without_4f_moments": "antiferromagnetic", "kind_of_order_is_decided_in_this_method": true, "net_moment_without_4f_moments_μB_per_formula_unit": 0.0, "dimensions_of_bonding": 3, "is_polar": false, "nearest_neighbours_Å": {"Mo–O": 1.85, "Pr–O": 2.33}, "neighbours": {"Pr1": "7 O (6 at 2.39 to 2.54 and 1 at 3.02 Å) [2 more O at 3.55 to 3.60 Å]", "Pr2": "7 O at 2.33 to 2.59 Å", "Pr3": "8 O (7 at 2.34 to 2.62 and 1 at 3.05 Å) [1 more O at 3.53 Å]", "Mo": "6 O at 1.85 to 2.13 Å [MoO₆ octahedron, uneven bonds, angles 82 to 100°]", "O1 and O2": "4 Pr at 2.33 to 2.46 Å", "O3": "2 Mo at 1.97 and 2.06 Å (143° apart) and 2 Pr at 2.59 and 2.62 Å", "O4 and O6": "1 Mo at 1.85 to 1.97 Å and 3 Pr (2 at 2.44 to 2.55 and 1 at 3.02 to 3.05 Å)", "O5 and O7": "1 Mo at 1.94 to 2.13 Å and 3 Pr at 2.39 to 2.57 Å"}, "shortest_distances_of_other_pairs_Å": {"Pr–Mo": 3.42, "Pr–Pr": 3.68, "Mo–Mo": 3.83}, "lowest_mixture_of_other_formulas": [{"formula": "Pr5Mo2O12", "space_group": "C2", "share_of_atoms": 0.576, "formation_energy_eV_per_atom": -3.19, "structure_is_by_analogy": true}, {"formula": "Pr2MoO6", "space_group": "I4_1/acd", "share_of_atoms": 0.273, "formation_energy_eV_per_atom": -3.067}, {"formula": "Pr2O3", "space_group": "Ia-3", "share_of_atoms": 0.151, "formation_energy_eV_per_atom": -3.637, "structure_is_from": "the Materials Project"}], "energy_above_that_mixture_meV_per_atom": -1}, "measured": ["Measured at an unlisted temperature: a = 7.509 Å, b = 7.641 Å and c = 10.895 Å (Barrier and Gougeon, Acta Crystallographica E, 2003; COD 2201757). The relaxed volume is 3.2% larger. In the measured cell, the relaxed fractional coordinates put every atom within 0.17 Å of its measured place.", "Measured: volume 14.21 Å³/atom (293 K, diffraction)."], "notes_on_the_results": {"notes": ["DFT reaches this structure both by itself and after a learned potential has taken the relaxation's first steps. No distortion of lower symmetry was looked for, except any that an order of spins or orbitals brings, so the crystal may be unstable against one.", "Through its 7 O, Pr1 shares edges with 8 Pr and 1 Mo, and corners with 2 Pr and 1 Mo. Through its 7 O, Pr2 shares edges with 5 Pr and 2 Mo, and corners with 5 Pr and 2 Mo. Through its 8 O, Pr3 shares a face with 1 Mo, edges with 7 Pr and 1 Mo, and corners with 3 Pr and 2 Mo. Through its 6 O, Mo shares a face with 1 Pr, edges with 4 Pr, and corners with 5 Pr and 2 Mo (Mo–O–Mo 143°).", "The relaxed crystal is itself among the listed phases, one from the Materials Project, and the Materials Project or the COD lists a sample in its space group.", "Occupations of the d shells' natural orbitals, out of 1 for each spin, with U = 2.7 eV on Mo: Mo, majority 0.97, 0.41, 0.37, 0.34, 0.32 and minority 0.39, 0.37, 0.30, 0.29, 0.21.", "The electrons with a U may settle in several states, and this is the lowest that a search found in this cell.", "The band gap is indirect, from a point near k = (0.37, 0.5, 0.5) to Γ. The least direct gap lies at the zone-boundary point k = (0, 0, 0.5). Here k is in the reciprocal axes of the conventional cell."]}, "run_times": {"relaxation_and_ground_state": ["The learned potential PET-OMat, first guess at the structure, which DFT may not use (44 atoms): 13 s on 4 vCPUs (AMD EPYC).", "Our DFT code, r²SCAN+U single point, 30 runs (spin-polarised): from 14 s (44 atoms, 8 k-points, light settings) to 2.4 min (88 atoms, 32 k-points, light settings) on 16 vCPUs, summing to 26 min.", "Our DFT code, r²SCAN+U single point (44 atoms, 18 k-points, light settings): 35 s on 4 vCPUs (AMD EPYC).", "Our DFT code, r²SCAN+U search for the lowest filling of the orbitals, 3 runs (44 atoms, 4 k-points, spin-polarised, light settings): 59 s to 15 min each on 4 vCPUs (AMD EPYC), summing to 30 min.", "Our DFT code, r²SCAN+U relaxation, 3 runs (44 atoms, spin-polarised): from 74 s (18 k-points, 9 steps) to 2.3 min (3×3×3 k-mesh, 10 steps) on 16 vCPUs (AMD EPYC), summing to 5.2 min.", "Our DFT code, r²SCAN+U single point with band energies, 2 runs (44 atoms, 72 k-points, spin-polarised): 2.5 min (bands at 32 k-points) and 3.2 min (bands at 67 k-points) on 16 vCPUs (AMD EPYC).", "Together these used 12 vCPU-hours."]}}